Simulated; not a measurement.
{"reaction": "Rh(acac)3 + NH3 → Rh(NH2)(acac)2 + Hacac", "what": "Exchange of acac in tris(acetylacetonato)rhodium with NH3, in the gas", "ligands": {"acac": "acetylacetonato", "NH2": "amido"}, "about": "Each species is calculated as one uncharged molecule in vacuum, in its lowest form found, whatever its form in a real solid, liquid or vapour. Molecules are chosen to fill series, and some have never been made.", "series": ["Exchange of acac in M(acac)3 with NH3, in the gas", "Exchange of X in RhX3 with NH3, in the gas", "Exchange of acac in Rh(acac)3 with a co-reactant, in the gas"], "method": {"program": "The DFT code, in Gaussian basis sets, with all electrons and scalar relativity (X2C).", "structures": "Shapes, conformers and spins were searched with the learned potential OrbMol-v2. The lowest few of each spin were then relaxed in PBE0-D3(BJ), which also gave the harmonic vibrations. That used x2c-TZVPPall on C and H, and the energies' basis on other atoms.", "energies": "Single points on those structures, each with a search for lower electronic states, in x2c-TZVPPall (quadruple zeta from K on) with added diffuse functions, and with no counterpoise correction. Open shells are unrestricted, and so is a singlet where that lowers it. Each species has the spin that is lowest in ωB97M-V, which is the main method. ωB97M(2) is a double hybrid. Its second-order term can fail badly for a partly filled d shell, above all in the first row.", "thermal_terms": "An ideal gas at 1 bar, of rigid rotors with PBE0-D3(BJ)'s unscaled harmonic vibrations. The entropy of modes under about 100 cm⁻¹ is damped by Grimme's formula. Only one conformer counts, so entropies and free energies of floppy molecules are rough. All the methods share these terms, and the spin–orbit shift.", "charges_and_bond_orders": "Intrinsic charges and spin populations come from the DFT code's own form of intrinsic atomic orbitals, and bond orders are Wiberg–Mayer indices in similar orbitals.", "spin_orbit_coupling": "Its shift is that of self-consistent two-component PBE0, in a triple-zeta basis with spin–orbit core potentials on heavy atoms. A light degenerate radical has its first-order lowering instead, and a free F, Cl or Br atom has its hydride's shift plus that lowering (an atom's from the DFT code's built-in PBE atom)."}, "check_against_measurements": "This reaction counts as unchecked, as the check had too few cases like it. On 30 measured exchange enthalpies (nearly all the mean, per ligand, of replacing all of a centre's halides, methyls or hydrides with HF or water), ωB97M-V is off by a mean of 5 kJ/mol (11%), and passes the marks that were set beforehand.", "check_of_the_search": "Of 139 random reactions that were searched again, with 2.5 times the effort and other random starts, 0 of 263 species and 2 of 32 saddles came out over 4 kJ/mol lower. The largest fall in a barrier was 41 kJ/mol (13%). The reaction enthalpies moved by a mean of 0.1 kJ/mol (0.04%). That leaves out 1 whose repeat hadn't ended.", "products_less_reactants": {"enthalpy_at_298_K_kJ_per_mol": {"ωB97M-V": 148.1, "PBE0-D3(BJ)": 139.0, "r²SCAN-D4": 152.4, "ωB97M(2)": 157.0}, "agreement": "The 4 values agree on its sign. They span 18 kJ/mol, or 12% of ωB97M-V's.", "its_parts_kJ_per_mol": {"ωB97M-V electronic energy": 150.4, "spin–orbit shift": 0.0, "PBE0-D3(BJ) zero-point energy": 1.0, "heating to 298 K": -3.2}, "PBE0-D3(BJ)_entropy_at_298_K_J_per_mol_K": 75, "ωB97M-V_Gibbs_energy_at_1_bar_kJ_per_mol": {"298 K": 126, "500 K": 109, "700 K": 91}, "D3(BJ)_dispersion's_part_of_PBE0's_value_kJ_per_mol": 13.2}, "barrier": {"path": "One step, in the reactant's spin, in which one molecule of the co-reactant binds to the centre, and passes a hydrogen to the leaving ligand's donor atom. No other mechanism was searched, and one may be faster. Any complex of the two reactants isn't calculated here. Where a Lewis acid meets a base such as NH3 or H2O, the barrier from their complex can be higher by 100 kJ/mol or more.", "search": "It's the lowest found in 96 tries with the learned potential OrbMol-v2, refined in PBE0-D3(BJ). It was followed downhill to both sides in PBE0-D3(BJ) too.", "check_against_measurements": "This kind of step is unchecked, as the check had no such case. A check on 9 measured activation energies (of β-hydride elimination from alkyls of B, Al and Ga, and of the decay of SiH4, Si2H6 and GeH4) missed its marks, as only 5 gave a saddle in PBE0. With ωB97M-V added for such saddles, 9 of the same cases give one, and ωB97M-V is off by a mean of 10 kJ/mol (6.3%), and most on Si2H6, whose saddle lies under its products. Its changes between like molecules are 83% off, and too few are clear for a verdict.", "notes": ["In enthalpy the saddle lies below the separate products, so parting those takes more than this barrier."], "from_the_separate_reactants_to_the_saddle_without_tunnelling": {"enthalpy_at_298_K_kJ_per_mol": {"ωB97M-V": 103.1, "PBE0-D3(BJ)": 104.1, "r²SCAN-D4": 113.0, "ωB97M(2)": 109.5}, "agreement": "The 4 values agree on its sign. They span 10 kJ/mol, or 10% of ωB97M-V's.", "its_parts_kJ_per_mol": {"ωB97M-V electronic energy": 107.3, "spin–orbit shift": 0.0, "PBE0-D3(BJ) zero-point energy": 0.1, "heating to 298 K": -4.2}, "PBE0-D3(BJ)_entropy_at_298_K_J_per_mol_K": -136, "ωB97M-V_Gibbs_energy_at_1_bar_kJ_per_mol": {"298 K": 144, "500 K": 172, "700 K": 199}, "D3(BJ)_dispersion's_part_of_PBE0's_value_kJ_per_mol": -13.6}, "saddle_in_PBE0-D3(BJ)": {"imaginary_wavenumber_cm⁻¹": 314, "breaking": [{"bond": "N–H", "length_Å": 1.662, "order": 0.21}, {"bond": "Rh–O", "length_Å": 2.106, "order": 0.27}], "forming": [{"bond": "O–H", "length_Å": 1.05, "order": 0.57}, {"bond": "Rh–N", "length_Å": 1.985, "order": 0.69}], "moving_hydrogen's_intrinsic_charge_e": 0.39, "centre's_intrinsic_charge_e": 1.15, "atoms_Å": "Rh 0.000 0.000 0.000; C 2.568 0.079 3.474; C 1.970 -0.326 2.157; O 1.072 0.438 1.720; C 2.463 -1.479 1.523; C 2.071 -1.995 0.286; C 2.762 -3.218 -0.240; O 1.176 -1.539 -0.487; H 1.771 0.176 4.213; H 3.029 1.064 3.368; H 3.313 -0.629 3.832; H 3.244 -2.017 2.040; H 2.027 -4.016 -0.363; H 3.172 -3.002 -1.228; H 3.558 -3.560 0.418; C -2.669 -2.023 2.547; C -2.043 -0.905 1.769; O -1.025 -1.257 1.099; C -2.600 0.371 1.836; C -2.141 1.513 1.169; C -2.857 2.814 1.371; O -1.153 1.573 0.387; H -3.532 -1.691 3.121; H -2.974 -2.814 1.859; H -1.926 -2.450 3.222; H -3.470 0.489 2.464; H -2.176 3.522 1.845; H -3.130 3.230 0.400; H -3.747 2.705 1.986; C 3.108 1.562 -0.644; C 2.208 1.369 -1.809; O 0.931 1.190 -1.467; C 2.638 1.407 -3.088; C 1.788 1.240 -4.257; C 2.475 1.344 -5.594; O 0.588 1.033 -4.183; H 4.096 1.883 -0.965; H 3.200 0.627 -0.086; H 2.680 2.299 0.037; H 3.691 1.597 -3.245; H 3.269 0.596 -5.670; H 1.752 1.195 -6.393; H 2.947 2.324 -5.701; N -0.957 -0.275 -1.717; H 0.255 0.774 -2.155; H -1.933 -0.007 -1.664; H -0.926 -1.250 -1.993"}}, "rates": {"method": "Transition-state theory for this one path, with no tunnelling or recrossing, for a free precursor molecule in 100 Pa of the co-reactant. It's capped where the step or its reverse would outrun the collisions of hard spheres 5 Å across. Where the two bind by over about 90 kJ/mol, most of the precursor can be held as their complex, and reacts more slowly than this. It's the forward rate alone, in the high-pressure limit, so a small molecule at a reactor's pressure can be far slower, and a surface far faster. The rates aren't checked against measurements, and an error of 10 kJ/mol changes one 8-fold at 300 °C. The methods share their entropies, whose error can be tenfold too, and isn't in the spread.", "200 °C": {"log10_of_the_rate_per_s": {"ωB97M-V": -8.6, "PBE0-D3(BJ)": -8.7, "r²SCAN-D4": -9.7, "ωB97M(2)": -9.3}, "spread_across_methods_in_powers_of_ten": 1.1, "in_ωB97M-V": {"set_by": "the saddle", "ΔH_kJ_per_mol": 104, "log10_of_the_prefactor_of_exp(−ΔH/RT)_per_s": 2.9}}, "300 °C": {"log10_of_the_rate_per_s": {"ωB97M-V": -6.5, "PBE0-D3(BJ)": -6.6, "r²SCAN-D4": -7.4, "ωB97M(2)": -7.1}, "spread_across_methods_in_powers_of_ten": 0.9, "in_ωB97M-V": {"set_by": "the saddle", "ΔH_kJ_per_mol": 104, "log10_of_the_prefactor_of_exp(−ΔH/RT)_per_s": 3.0}}, "400 °C": {"log10_of_the_rate_per_s": {"ωB97M-V": -5.0, "PBE0-D3(BJ)": -5.1, "r²SCAN-D4": -5.8, "ωB97M(2)": -5.5}, "spread_across_methods_in_powers_of_ten": 0.8, "in_ωB97M-V": {"set_by": "the saddle", "ΔH_kJ_per_mol": 105, "log10_of_the_prefactor_of_exp(−ΔH/RT)_per_s": 3.1}}}, "species": [{"species": "Rh(acac)3", "name": "tris(acetylacetonato)rhodium", "formula": "C15H21O6Rh", "spin": "singlet", "spins_tried": ["singlet", "triplet", "quintet"], "starts_relaxed": {"by the learned potential": 46, "by DFT, until clearly higher": 6}, "in_PBE0-D3(BJ)": {"bonds_to_the_centre": [{"ligand": "acac", "count": 3, "binds": "by 2 of its 2 possible donor atoms", "distances_Å": {"Rh–O": [1.991, 1.992]}, "sum_of_those_bonds'_orders": 0.84, "ligand's_intrinsic_charge_e": -0.41}], "angles_degrees": {"O–Rh–O": [88, 89, 95, 176]}, "centre's_charge_e": {"intrinsic": 1.23, "Bader": 1.53}, "dipole_moment_D": 0.01, "highest_filled_level_eV": -6.1, "orbital_gap_eV": 5.16, "zero_point_energy_kJ_per_mol": 897.9, "entropy_at_298_K_J_per_mol_K": 684, "strongest_harmonic_infrared_bands_[cm⁻¹,km/mol]": [[1454, 325], [1474, 160], [1510, 230], [1573, 899], [1645, 1541]], "atoms_Å": "Rh 0.000 0.000 0.000; C 1.445 -0.501 3.955; C 1.248 -0.728 2.485; O 0.432 0.071 1.943; C 1.953 -1.757 1.857; C 1.897 -2.100 0.504; C 2.725 -3.248 0.008; O 1.201 -1.539 -0.390; H 0.478 -0.538 4.457; H 1.851 0.501 4.108; H 2.116 -1.233 4.400; H 2.609 -2.347 2.480; H 2.062 -4.016 -0.396; H 3.359 -2.906 -0.811; H 3.343 -3.681 0.791; C -3.554 -2.109 0.947; C -2.617 -0.965 0.696; O -1.441 -1.316 0.396; C -3.097 0.343 0.805; C -2.369 1.517 0.596; C -3.054 2.839 0.770; O -1.151 1.603 0.271; H -4.545 -1.774 1.246; H -3.633 -2.709 0.039; H -3.136 -2.751 1.724; H -4.136 0.458 1.077; H -2.564 3.390 1.576; H -2.937 3.428 -0.141; H -4.112 2.730 1.000; C 2.994 2.612 -1.480; C 1.814 1.686 -1.459; O 1.529 1.237 -0.313; C 1.148 1.409 -2.656; C 0.033 0.583 -2.815; C -0.545 0.395 -4.186; O -0.570 -0.056 -1.907; H 3.238 2.949 -2.485; H 3.857 2.104 -1.045; H 2.778 3.477 -0.850; H 1.534 1.882 -3.547; H -0.031 0.991 -4.936; H -0.482 -0.660 -4.456; H -1.603 0.662 -4.169"}}, {"species": "NH3", "name": "ammonia", "formula": "H3N", "smiles": "N", "spin": "singlet"}, {"species": "Rh(NH2)(acac)2", "name": "bis(acetylacetonato)(amido)rhodium", "formula": "C10H16NO4Rh", "spin": "singlet", "spins_tried": ["singlet", "triplet", "quintet"], "starts_relaxed": {"by the learned potential": 46, "by DFT, until clearly higher": 4}, "in_PBE0-D3(BJ)": {"bonds_to_the_centre": [{"ligand": "NH2", "count": 1, "distances_Å": {"Rh–N": 1.954}, "bond_order": 0.93, "relaxed_force_constant_N_per_m": 296, "ligand's_intrinsic_charge_e": -0.22}, {"ligand": "acac", "count": 2, "binds": "by 2 of its 2 possible donor atoms", "distances_Å": {"Rh–O": [1.986, 1.986]}, "sum_of_those_bonds'_orders": 0.84, "ligand's_intrinsic_charge_e": -0.41}], "angles_degrees": {"N–Rh–O": [90, 92], "O–Rh–O": [86, 94, 178]}, "centre's_charge_e": {"intrinsic": 1.08, "Bader": 1.3}, "dipole_moment_D": 1.38, "highest_filled_level_eV": -5.75, "orbital_gap_eV": 4.36, "zero_point_energy_kJ_per_mol": 666.7, "entropy_at_298_K_J_per_mol_K": 584, "strongest_harmonic_infrared_bands_[cm⁻¹,km/mol]": [[1449, 308], [1473, 126], [1502, 162], [1575, 688], [1632, 1006]], "atoms_Å": "Rh 0.000 0.000 0.000; N 1.418 0.385 1.288; H 1.803 1.279 0.985; H 2.149 -0.293 1.075; C -1.490 -2.718 2.887; C -1.287 -1.440 2.131; O -0.582 -1.557 1.086; C -1.872 -0.266 2.608; C -1.823 0.987 1.994; C -2.559 2.136 2.614; O -1.208 1.276 0.925; H -1.859 -3.487 2.207; H -2.182 -2.602 3.718; H -0.525 -3.059 3.268; H -2.442 -0.339 3.523; H -3.196 2.606 1.864; H -3.161 1.830 3.467; H -1.833 2.885 2.937; C 2.749 -2.088 -2.482; C 1.946 -0.957 -1.911; O 1.154 -1.293 -0.981; C 2.114 0.329 -2.433; C 1.409 1.473 -2.050; C 1.671 2.766 -2.763; O 0.528 1.544 -1.143; H 3.435 -1.758 -3.259; H 2.069 -2.836 -2.894; H 3.310 -2.572 -1.680; H 2.838 0.444 -3.225; H 2.479 2.682 -3.487; H 1.912 3.539 -2.032; H 0.760 3.081 -3.276"}}, {"species": "Hacac", "name": "acetylacetone (enol)", "formula": "C5H8O2", "smiles": "CC(=O)/C=C(/C)O", "spin": "singlet"}], "run_times": ["search over shapes, conformers and spins, with the learned potential OrbMol-v2, 4 runs (4 to 43 atoms): 11 to 531 s each on 4 vCPUs (AMD EPYC).", "PBE0-D3(BJ) relaxations and vibrations, in the DFT code (43 atoms): 976 s on 32 vCPUs (AMD EPYC).", "single points in four functionals, with PBE0's charges and bond orders, in the DFT code, 2 runs (43 to 47 atoms): 445 to 792 s each on 32 vCPUs (AMD EPYC, Intel Xeon).", "PBE0-D3(BJ) relaxations and vibrations, in the DFT code, 2 runs (4 to 15 atoms): 7 to 47 s each on 4 vCPUs (AMD EPYC).", "single points in four functionals, with PBE0's charges and bond orders, in the DFT code, 2 runs (4 to 15 atoms): 15 to 66 s each on 4 vCPUs (AMD EPYC).", "PBE0-D3(BJ) relaxations and vibrations, in the DFT code (32 atoms): 780 s on 16 vCPUs (AMD EPYC).", "single points in four functionals, with PBE0's charges and bond orders, in the DFT code (32 atoms): 403 s on 16 vCPUs (AMD EPYC).", "PBE0 single points without and with spin–orbit coupling, in the DFT code, 3 runs (32 to 47 atoms): 28 to 100 s each on 16 vCPUs (AMD EPYC).", "PBE0 single points without and with spin–orbit coupling, in the DFT code, 2 runs (4 to 15 atoms): 3 to 7 s each on 4 vCPUs (AMD EPYC).", "search for the saddle point, with the learned potential OrbMol-v2, 2 runs (47 atoms): 2,560 to 4,811 s each on 4 vCPUs (AMD EPYC).", "PBE0-D3(BJ) saddle search and vibrations, in the DFT code (47 atoms): 1,968 s on 32 vCPUs (Intel Xeon)."]}